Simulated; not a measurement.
{"fragment": "CH4", "formula": "CH4", "covered_by": "CH3*, 8 in the cell, or 7.9 a nm²", "face": "Rh(111)", "about": "Part of a network of reactions for the thermal atomic layer deposition of Rh on itself. The slab was cut from the crystal at rev-vdW-DF2's lattice (a = 3.811 Å), and is 6.6 Å thick, with its lowest 50% of atoms held. In rev-vdW-DF2's tests of this slab with Cl, CO and an adatom, a finer k-mesh than the energies' moved an energy of adsorption by up to 0.01 eV (0.6%), a wider cell (where the site was the same) by 0.04 eV (2.1%), and more held layers by 0.06 eV (3.0%), where the percentages are of those energies' mean size. The clean slab has no moment in rev-vdW-DF2, but r²SCAN+rVV10 has a magnetic state that is 3 meV an atom lower, which isn't used.", "method": "Plane-wave PAW DFT in our DFT code. rev-vdW-DF2 made the structures and vibrations, from starts that learned potentials proposed, and r²SCAN+rVV10, optB88-vdW and RPBE are single points on those structures. optB88-vdW is close kin to rev-vdW-DF2, so their agreement shows little. RPBE has no dispersion, so it binds large fragments too weakly, to the slab and to each other. A star marks what is adsorbed. Energies are electronic, with no zero-point energy unless they say so. PET-MAD ran with D3 dispersion. The slab is Rh64, with its lowest 32 atoms held, in a cell of 1.01 nm² by 25 Å, with a dipole correction. Its k-mesh is 2×2 shifted for structures and 3×3 shifted for energies, which are extrapolated from a Gaussian smearing of 0.2 eV. Each energy had a search for lower electronic states. rev-vdW-DF2's also tested for a magnet, and the other methods have spin only where it found one. In a bond or a structure the slab's atoms are marked (s) and the layer's (l), and z is from the slab's highest atom under the layer alone. Atoms count as bonded within 1.22 times the sum of their covalent radii plus 0.1 Å, and hollows of different stacking aren't told apart. Wavenumbers are with the slab held still, so by the reduced mass the stretch of a bond to one of its atoms is too low, by up to about half where that atom is much the lighter. The layer is held still too, so the stretch of a heavy atom's bond to one of its light atoms can be several times too low. The layer's copies are spectators, and whatever the equation names is added to them. Every structure has that same count, which stay whole on the slab but are arranged anew, and its energy is taken against the layer alone, as its own search arranged it, which needn't be the lowest way. What is added can squeeze the spectators into the rest of a small cell, which can cost more than on a wide face at this coverage. Only a metal atom that is added, bare or in a complex, may bond to spectators, and not if one of its ligands is their like. Any other bond to one counts as another species, and so as another step. Whether such a layer would form, or last at a process's temperature, isn't tested here.", "the_layer_alone_in_rev-vdW-DF2": {"copies_by_their_bonds": {"C to 1 Rh": 4, "C to 3 Rh": 4}}, "known_errors": ["Against 9 binding energies of H, O and small molecules on Ru, Rh and Ir, derived from measurements, the mean absolute error was 0.33 eV (29% of the mean size) in rev-vdW-DF2, 0.49 (43%) in r²SCAN+rVV10, 0.33 (29%) in optB88-vdW and 0.29 (25%) in RPBE. In rev-vdW-DF2, all of them were too strong. RPBE's error is mostly that of NH₃ and two alkanes, which it binds too weakly or not at all. In rev-vdW-DF2, 7 differences between them of over 0.2 eV (0.61 on average) were 25% off, and 100% had the right sign. So rev-vdW-DF2 missed our pass mark (0.2 eV and 25%, with differences under 50% off and 85% right in sign). Trends between faces are barely tested. No measured case had a halogen, a precursor or a large ligand, or was on Mo or a compound.", "That check is of clean faces. Among spectators only two values were checked, water's binding among O on Ru and CO's barrier to burning among O on Rh (with 0.44 of a layer, against the measured 0.5), and the mean absolute error was 0.18 eV (20% of the mean size) in rev-vdW-DF2, 0.33 (37%) in r²SCAN+rVV10, 0.18 (21%) in optB88-vdW and 0.27 (30%) in RPBE. These are too few for a pass.", "A lower arrangement may exist. A fragment that is no step's reactant has seldom had such a start.", "Of 161 random states and tops on covered faces, a search twice as long from another seed found one lower by over 0.1 eV for 29 (18%), by 1.12 eV at most, and only a higher one for 25. It found one for 1 of the 2 that had none.", "In 14 random cases with no spin in the narrower cells, VASP's r²SCAN+rVV10 gave the saddles' heights over their two ends within 0.008 eV of this program's on average (1.0% of their mean size), and 0.04 eV at worst."], "search": "The learned potential PET-MAD relaxed 72 starts, and then 48 changes to the lowest. Another learned potential relaxed the lowest again. DFT relaxed 4 of the proposed structures.", "reaction": "CH4(g) → CH4*", "its_energy_eV": {"covered": {"rev-vdW-DF2": -0.12, "r²SCAN+rVV10": -0.13, "optB88-vdW": -0.17, "RPBE": 0.05, "range": "0.22 eV, 187% of their mean size (0.05 eV without RPBE)", "signs": "differ, but only by RPBE's"}, "clean": {"rev-vdW-DF2": -0.14, "r²SCAN+rVV10": -0.21, "optB88-vdW": -0.19, "RPBE": 0.11}}, "rise_from_the_clean_face_eV": {"rev-vdW-DF2": 0.02, "r²SCAN+rVV10": 0.08, "optB88-vdW": 0.02, "RPBE": -0.07, "range": "0.15 eV, of values near zero (0.06 eV without RPBE)", "signs": "differ, but only by RPBE's"}, "in_rev-vdW-DF2": {"bonded": "it lies clear of the slab", "bonded_on_the_clean_face": "no bond to the slab", "bonds_to_the_slab_Å": "none, and the nearest contact is 4.73 Å", "own_bonds_Å": {"C1–H2": 1.1, "C1–H3": 1.1, "C1–H4": 1.1, "C1–H5": 1.1}, "bader_charge_e": -0.01, "bader_charges_e": {"C1": -0.01, "H2": -0.0, "H3": 0.0, "H4": -0.0, "H5": 0.0}, "work_function_eV": {"the_layer_alone": 4.34, "with_it": 4.32}, "wavenumbers_cm-1": "13i 6 56 71 82 107 1289 1290 1292 1507 1509 2947 3049 3053 3059", "to_the_nearest_spectators_Å": ["H4–H(l) 2.49", "H5–H(l) 2.54", "H4–H(l) 2.82"], "structure_Å": "C1 0.00 0.00 5.02; H2 -0.77 0.61 4.53; H3 0.05 0.26 6.08; H4 0.97 0.20 4.55; H5 -0.25 -1.06 4.90; H(l) 1.45 1.45 2.45; H(l) -0.35 -1.69 2.45; H(l) 1.63 -0.75 1.97"}, "run_times": ["a search for a fragment's layers with the learned potential PET-MAD (120 atoms): 3,478 s on 16 vCPUs (AMD EPYC).", "anneals by molecular dynamics, and relaxations with a learned potential, and not DFT (96 atoms): 101 s on one shared H100.", "relaxations with a learned potential, and not DFT, 2 runs (96 to 101 atoms): 2 to 3 s each on one shared H100.", "rev-vdW-DF2 relaxation of a slab in our DFT code, 8 runs (96 to 101 atoms): 35 to 479 s each on 16 vCPUs (AMD EPYC, Intel Xeon).", "rev-vdW-DF2 single point on a slab in our DFT code, with a search for lower electronic states, 4 runs (96 to 101 atoms): 83 to 683 s each on 16 vCPUs (AMD EPYC, Intel Xeon).", "a search for a fragment's poses with the learned potential PET-MAD (69 atoms): 52 s on 16 vCPUs (AMD EPYC).", "a search for a fragment's poses among spectators with the learned potential PET-MAD (101 atoms): 399 s on 16 vCPUs (AMD EPYC).", "r²SCAN+rVV10 single point on a slab in our DFT code, with a search for lower electronic states, 2 runs (96 to 101 atoms): 229 to 248 s each on 16 vCPUs (AMD EPYC, Intel Xeon).", "optB88-vdW single point on a slab in our DFT code, with a search for lower electronic states, 2 runs (96 to 101 atoms): 62 to 94 s each on 16 vCPUs (Intel Xeon).", "RPBE single point on a slab in our DFT code, with a search for lower electronic states, 2 runs (96 to 101 atoms): 40 to 46 s each on 16 vCPUs (AMD EPYC).", "rev-vdW-DF2 force constants of an adsorbate by finite differences in our DFT code (101 atoms): 1,760 s on 16 vCPUs (Intel Xeon)."]}